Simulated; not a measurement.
{"formula": "AgBiSe2", "space_group": "I4_1/amd", "property": "spin–orbit splittings at the band edges", "method": {"name": "r²SCAN with spin–orbit coupling", "program": "dft", "known_error": "In our tests on 11 semiconductors with no atom heavier than tellurium, r²SCAN's split-off energies were typically 5% under the measured ones (in Carrier and Wei, arXiv:cond-mat/0403409), while its gaps are usually too narrow, and its spin splittings have had only one test against measurement (Sakano et al., arXiv:1205.3005)."}, "notes": ["The bands, and so the gap, were made self-consistent with spin–orbit coupling, with no atom moved.", "The remaining notes are on the crystal's structure and ground state.", "r²SCAN+rVV10 puts Cu's and Ag's filled d levels too high, so such a compound's gap is typically 0.6 to 1.1 eV too narrow, and can close."], "structure": {"origin_choice": 2, "cell": {"a": 5.792, "c": 11.713}, "sites": [["Ag", "4a", 0, 0.75, 0.125], ["Bi", "4b", 0, 0.25, 0.375], ["Se", "8e", 0, 0.25, 0.124]], "relaxed_in": "r²SCAN+rVV10", "starting_structure": "a calculated one from the Materials Project"}, "values": {"r²SCAN_gap_without_the_coupling_eV": 0.08, "r²SCAN_gap_with_the_coupling_eV": 0.0}, "measured": ["Measured on AgBiSe2 (P-3m1): band gap 0.6 eV (at an unstated temperature)."], "ground_state": {"method": "r²SCAN+rVV10", "program": "dft", "energy_above_hull_meV_per_atom": 46, "magnetic_order": "none"}, "notes_on_the_results": {"notes": ["With the coupling any gap is under 0.05 eV in this functional, so there are no band edges to tell of.", "The remaining notes are on the crystal's structure and ground state.", "The crystal lies 46 meV per atom above another structure of this formula, one from the Materials Project in space group R-3m.", "Spin–orbit coupling takes the ground state's density of states at the Fermi level from 0.00 to 0.04 per eV per atom."]}, "run_times": {"this_property": ["r²SCAN single point, 2 runs (8 atoms): 7 s (75 k-points) and 9 s (200 k-points) on 4 vCPUs.", "r²SCAN single point with band energies, 5 runs (8 atoms, 147 k-points): from 9 s (bands at 25 k-points) to 23 s (bands at 71 k-points) on 4 vCPUs, summing to 72 s.", "r²SCAN+SOC single point with band energies (8 atoms, 75 k-points, with a search for the band edges over many further k-points): 33 s on 16 vCPUs (AMD EPYC).", "Together these used 15 vCPU-minutes."]}}